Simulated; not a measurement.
{"formula": "Hg2CdS3", "space_group": "Cc", "property": "relaxed structure and formation energy", "method": {"name": "r²SCAN+rVV10", "program": "dft", "known_error": "On compounds with a large volume per atom in our tests, it missed measured formation enthalpies by 0.06 eV per atom and volumes by 1.7% on average. Its competing phases and elements may have used any of our builds. Put on one zero, their energies agreed within 0.13 meV per atom in nine of ten, but about one magnetic run in fifty ended in another state."}, "notes": ["A learned potential took the relaxation's first steps, and DFT finished it. No distortion of lower symmetry was looked for, except any that an order of spins or orbitals brings, so the crystal may be unstable against one.", "The values with spin–orbit coupling rest on a further run, with no atom moved. All the others leave it out.", "The hull is built from a list of measured and predicted phases of these elements, in the same method. Most of those were relaxed by a learned potential and then loosely by DFT, which in a few left the potential's cell as it was.", "A label such as Hg1 counts that element's sites, in the structure's order.", "The formation energy is relative to solid Hg, hcp Cd and orthorhombic S₈.", "Our list of phases has no other structure of this formula, so none was compared."], "caution": "Some of these results are doubtful; see the notes after them.", "values": {"formation_energy_eV_per_atom": -0.391, "energy_above_hull_meV_per_atom": 32, "cohesive_energy_eV_per_atom": 2.4, "band_gap_eV": 0.33, "gap_is_direct": true, "least_direct_gap_eV": 0.33, "density_g_per_cm3": 6.64, "volume_Å3_per_atom": 25.41, "magnetic_order": "none", "formation_energy_with_spin_orbit_eV_per_atom": -0.398, "band_gap_with_spin_orbit_eV": 0.28, "least_direct_gap_with_spin_orbit_eV": 0.28, "dimensions_of_bonding": 3, "is_polar": true, "nearest_neighbours_Å": {"Cd–S": 2.53, "Hg–S": 2.55}, "neighbours": {"Hg1": "4 S at 2.55 Å [HgS₄ tetrahedron]", "Hg2": "4 S at 2.55 Å [HgS₄ tetrahedron]", "Cd": "4 S at 2.53 Å [CdS₄ tetrahedron]", "S1": "1 Cd at 2.53 Å and 3 Hg at 2.55 Å", "S2": "2 Cd at 2.53 Å and 2 Hg at 2.55 Å", "S3": "1 Cd at 2.53 Å and 3 Hg at 2.55 Å"}, "lowest_mixture_of_other_formulas": [{"formula": "HgS", "space_group": "P3_221", "share_of_atoms": 0.667, "formation_energy_eV_per_atom": -0.242, "structure_is_from": "the Materials Project"}, {"formula": "CdS", "space_group": "P6_3mc", "share_of_atoms": 0.333, "formation_energy_eV_per_atom": -0.786, "structure_is_from": "the Materials Project"}], "energy_above_that_mixture_meV_per_atom": 32}, "structure": {"cell": {"a": 7.2, "b": 12.468, "c": 7.207, "beta": 109.52}, "sites": [["Hg", "4a", 0.0004, 0.0831, -0.0008], ["Hg", "4a", 0, 0.2507, 0.5], ["Cd", "4a", 0.4993, 0.0834, 0.4988], ["S", "4a", 0.3727, 0.4163, 0.1234], ["S", "4a", 0.3766, 0.0818, 0.1264], ["S", "4a", 0.3762, 0.249, 0.624]], "relaxed_in": "r²SCAN+rVV10", "before_relaxation": {"source": "a calculated one from the Alexandria database", "space_group": "Cc", "cell": {"a": 7.312, "b": 12.67, "c": 7.318, "beta": 109.53}, "sites": [["Hg", "4a", 0, 0.0829, 0], ["Hg", "4a", 0.0004, 0.2511, 0.5005], ["Cd", "4a", 0.4996, 0.0831, 0.4995], ["S", "4a", 0.3726, 0.416, 0.1237], ["S", "4a", 0.3767, 0.0816, 0.1272], ["S", "4a", 0.3767, 0.2488, 0.6242]]}}, "notes_on_the_results": {"notes": ["With a gap as narrow as this crystal's, r²SCAN+rVV10 can put the wrong valley lowest, as it does in Ge.", "Through its 4 S, each Hg shares corners with 7 Hg (Hg–S–Hg 109°) and 5 Cd. Through its 4 S, Cd shares corners with 10 Hg and 2 Cd (Cd–S–Cd 111°).", "The relaxed crystal is itself among the listed phases, one from Alexandria.", "No moments survive from a start with parallel spins.", "The band gap is direct, at Γ.", "Spin–orbit coupling changes the gap by at most a third, and on average narrows the direct gaps by under a third of the least one, so the bands are taken not to be inverted by it.", "In r²SCAN+rVV10, a gap as narrow as this crystal's is often half the real one, or less."]}, "run_times": {"relaxation_and_ground_state": ["The learned potential PET-MAD, first guess at the structure, which DFT may not use (12 atoms): 20 s on 4 vCPUs (AMD EPYC).", "r²SCAN+rVV10 single point, 4 runs (12 atoms, 36 k-points): from 22 s (light settings) to 55 s (spin-polarised) on 4 vCPUs (Intel Xeon), summing to 2.3 min.", "r²SCAN+rVV10 single point, 2 runs (12 atoms): 16 s (135 k-points) and 17 s (192 k-points) on 16 vCPUs (AMD EPYC).", "r²SCAN+rVV10 relaxation (12 atoms, 4×4×4 k-mesh, 5 steps): 14 s on 16 vCPUs (AMD EPYC).", "r²SCAN+rVV10 single point with band energies (12 atoms, 84 k-points, bands at 150 k-points): 25 s on 16 vCPUs (AMD EPYC).", "r²SCAN+rVV10 single point with band energies (12 atoms, 84 k-points, bands at 5 k-points): 48 s on 4 vCPUs (Intel Xeon).", "r²SCAN+rVV10+SOC single point with band energies, 2 runs (12 atoms, 36 k-points): 20 s (bands at 10 k-points) and 25 s (with a search for the band edges over many further k-points) on 16 vCPUs (AMD EPYC).", "Together these used 45 vCPU-minutes."]}}